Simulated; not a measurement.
{"material": "amorphous Si₇₇C₁₅N₈ at 2.484 g/cm³", "family": "covalent amorphous films", "design": {"base": "Si", "second": "N", "second_percent": 8, "third": "C", "third_percent": 15, "fourth": null, "fourth_percent": 0, "packing": 101}, "nominal_atomic_percent": {"C": 15.0, "N": 8.0, "Si": 77.0}, "method": "One cell of this glass, which learned potentials quenched from the melt and DFT then relaxed. One cell's values scatter about the glass's. Springs hindered gas molecules from forming while it was hot, and where there is Si they also hinder any O from bonding to C or H. The density is an input. So fast a quench leaves far more dangling bonds than a real film has, and the composition may really crystallise or unmix. VASP then calculated the cells in r²SCAN+rVV10 at one k-point, without spin. A cell counts as relaxed if no force is over 0.15 eV/Å. A learned potential proposes how the ions follow a strain or a field, and directions in which it slides are pinned. That can leave one cell's modulus a fifth too high. The moduli are Voigt's averages, an upper bound. Neighbours are counted within 0.4 Å of the sum of their covalent radii but not across four-membered rings, and their means are over the atoms other than hydrogen. The mean bond length averages each kind of bond's median, and leaves out bonds to hydrogen. The formation energy is from the elements' crystals and molecules, whose runs had their own cutoff and k-meshes, with no correction. The electrons' responses are plain r²SCAN's. The spectrum is of independent electrons on a finer mesh, with the empty bands raised by HSE06's shift. The index is at 633 nm, from ε∞ in a finite field, with that spectrum's dispersion. A defect's absorption can pull a cell's index below √ε∞.", "check_against_measurements": {"summary": "Against measurements on deposited films, at their measured densities, this method's mean error, and its root-mean-square error in a change, were: Young's modulus 15% high and 31% (9 cases, and 4 with no value); index 31% high and 76% (10 cases, and 7 with no value); dielectric constant κ 4% low and 23% (13 cases, and 1 with no value). Over amorphous materials of all sorts, they were 1% high and 2% for 50 bond lengths, and 1% high and 13% for 53 coordination numbers. The index did no better than predicting no change. No formation energy or thermal conductivity was compared.", "properties": {"Young's modulus": {"bar": "missed, with an error in a change of 31%, against a bar of 22% and 143% for predicting no change", "least_change_taken_as_resolved": "37%"}, "dielectric constant κ": {"bar": "missed, with an error in a change of 23%, against a bar of 15% and 40% for predicting no change", "least_change_taken_as_resolved": "27%"}, "mean bond length": {"bar": "missed, with an error in a change of 2.7% among films, against a bar of 2% and 22% for predicting no change", "least_change_taken_as_resolved": "4%"}, "mean coordination number": {"bar": "missed, with an error in a change of 13% (15% among films), against a bar of 10% and 69% for predicting no change", "least_change_taken_as_resolved": "17%"}}, "failed": {"refractive index": "an error in a change of 76%, against a bar of 3.5% and 18% for predicting no change"}}, "atoms_in_the_cell": {"C": 15, "N": 8, "Si": 77}, "density_g_per_cm3": 2.484, "youngs_modulus_gpa": 149.695, "mean_coordination": 3.86, "mean_bond_length_angstrom": 2.168, "formation_energy_ev_per_atom": 0.093, "pressure_gpa": -3.386, "bulk_modulus_gpa": 85.344, "shear_modulus_gpa": 61.977, "hse06_gap_between_levels_at_gamma_ev": 0.193, "failures": ["It gave no response to a field. Its ε∞ was very uneven or far too large, as a level in the gap can make it, and is left out."], "structure_from_the_learned_potential": {"cubic_cell_side_angstrom": 11.795, "positions_angstrom": {"C": [[3.809, 10.677, 7.04], [7.954, 3.293, 2.53], [7.294, 11.022, 11.01], [6.983, 0.459, 3.439], [5.965, 3.095, 4.729], [2.48, 1.473, 8.763], [8.935, 2.224, 5.137], [9.756, 3.591, 0.134], [3.414, 1.595, 5.764], [5.099, 4.261, 1.845], [2.693, 4.007, 7.22], [5.99, 1.515, 0.748], [4.053, 1.541, 2.889], [3.317, 4.348, 4.199], [11.033, 2.097, 2.755]], "N": [[8.009, 9.998, 1.884], [11.765, 2.555, 7.326], [7.854, 2.064, 10.439], [4.947, 10.659, 1.873], [1.072, 2.662, 4.899], [9.837, 11.394, 3.544], [8.805, 0.906, 1.164], [1.117, 0.143, 6.598]], "Si": [[0.687, 1.083, 1.862], [4.632, 3.266, 3.422], [0.909, 9.985, 9.293], [2.547, 8.849, 2.727], [5.393, 10.581, 8.069], [11.563, 6.465, 9.801], [3.374, 6.464, 9.443], [2.908, 1.893, 1.418], [10.316, 1.134, 4.33], [4.451, 10.579, 5.141], [1.674, 7.915, 10.237], [10.599, 3.874, 7.168], [0.235, 1.492, 5.935], [7.537, 7.352, 6.143], [6.672, 0.605, 7.075], [11.053, 10.11, 3.243], [2.923, 4.496, 10.683], [0.655, 4.239, 10.177], [9.298, 7.175, 10.06], [2.584, 3.251, 5.516], [9.091, 1.55, 9.279], [6.967, 4.332, 7.551], [5.726, 7.032, 9.866], [4.617, 3.636, 7.765], [8.142, 9.456, 5.236], [2.002, 9.017, 0.494], [6.552, 3.295, 1.188], [6.52, 4.975, 5.287], [11.616, 5.95, 7.535], [6.591, 8.464, 8.093], [10.779, 2.633, 10.629], [0.074, 3.498, 3.716], [10.085, 9.475, 6.681], [1.93, 4.919, 2.994], [1.937, 0.227, 10.06], [5.486, 0.516, 2.252], [11.03, 5.002, 0.396], [9.473, 2.499, 1.662], [8.067, 5.008, 3.416], [10.953, 10.593, 10.85], [2.852, 7.163, 5.652], [4.354, 9.806, 0.395], [5.423, 10.997, 10.424], [0.162, 0.801, 11.443], [9.035, 6.999, 2.646], [10.042, 7.226, 0.539], [3.846, 2.552, 9.632], [4.452, 5.878, 4.493], [2.667, 9.366, 6.305], [1.412, 2.983, 8.245], [9.8, 3.989, 4.956], [7.991, 3.704, 11.137], [8.806, 9.069, 8.65], [11.383, 9.252, 0.928], [1.461, 11.021, 3.205], [5.172, 2.112, 6.146], [10.086, 7.216, 6.168], [7.524, 0.923, 11.728], [8.838, 11.001, 9.874], [10.846, 7.784, 3.998], [2.762, 0.521, 7.134], [2.257, 5.797, 7.419], [7.368, 9.569, 0.365], [0.573, 10.295, 6.932], [3.315, 4.238, 1.145], [7.431, 2.23, 4.002], [6.719, 11.28, 5.072], [8.403, 2.354, 7.081], [5.719, 7.787, 0.395], [4.903, 9.351, 3.108], [5.732, 5.98, 2.366], [1.362, 7.125, 3.787], [7.583, 5.496, 9.577], [4.491, 1.202, 11.387], [8.463, 11.576, 2.48], [7.513, 8.772, 3.1], [3.243, 0.538, 4.231]]}}, "structure_relaxed_by_dft": {"cubic_cell_side_angstrom": 11.795, "positions_angstrom": {"C": [[3.829, 10.658, 7.015], [7.941, 3.285, 2.501], [7.344, 10.894, 11.049], [6.981, 0.5, 3.507], [5.98, 3.136, 4.747], [2.511, 1.464, 8.749], [8.96, 2.303, 5.126], [9.698, 3.516, 0.075], [3.433, 1.61, 5.773], [5.09, 4.236, 1.843], [2.71, 4.024, 7.224], [5.972, 1.442, 0.755], [4.058, 1.537, 2.905], [3.324, 4.36, 4.195], [11.025, 2.115, 2.737]], "N": [[7.93, 10.03, 2.024], [11.773, 2.532, 7.307], [7.821, 1.955, 10.428], [4.918, 10.641, 1.938], [1.087, 2.655, 4.875], [9.825, 11.42, 3.599], [8.788, 0.868, 1.193], [1.129, 0.138, 6.571]], "Si": [[0.683, 1.109, 1.847], [4.639, 3.259, 3.433], [0.904, 10.029, 9.355], [2.53, 8.843, 2.746], [5.428, 10.568, 8.081], [11.599, 6.393, 9.829], [3.362, 6.489, 9.464], [2.905, 1.888, 1.433], [10.311, 1.171, 4.329], [4.49, 10.602, 5.153], [1.638, 7.913, 10.281], [10.594, 3.868, 7.174], [0.246, 1.492, 5.915], [7.596, 7.288, 6.168], [6.692, 0.62, 7.131], [11.044, 10.147, 3.254], [2.935, 4.499, 10.675], [0.684, 4.165, 10.117], [9.349, 7.058, 9.997], [2.594, 3.263, 5.515], [9.002, 1.464, 9.199], [6.948, 4.379, 7.536], [5.726, 7.038, 9.909], [4.619, 3.684, 7.785], [8.11, 9.454, 5.302], [1.963, 9.026, 0.531], [6.518, 3.23, 1.173], [6.519, 5.059, 5.272], [11.634, 5.927, 7.521], [6.626, 8.419, 8.094], [10.736, 2.601, 10.556], [0.091, 3.51, 3.687], [10.093, 9.439, 6.653], [1.943, 4.93, 2.975], [2.137, 0.217, 10.129], [5.491, 0.493, 2.293], [11.018, 4.861, 0.232], [9.453, 2.466, 1.65], [8.045, 5.026, 3.3], [10.946, 10.747, 10.847], [2.819, 7.166, 5.627], [4.344, 9.809, 0.437], [5.481, 10.913, 10.459], [0.265, 0.892, 11.395], [9.051, 7.01, 2.518], [9.502, 7.932, 0.37], [3.884, 2.536, 9.63], [4.446, 5.914, 4.481], [2.642, 9.34, 6.378], [1.431, 2.937, 8.217], [9.85, 4.094, 4.921], [7.931, 3.609, 11.098], [8.871, 8.992, 8.628], [11.338, 9.425, 0.913], [1.458, 11.051, 3.215], [5.194, 2.143, 6.186], [10.103, 7.146, 6.125], [7.513, 0.818, 11.751], [8.834, 10.93, 9.848], [10.831, 7.792, 3.941], [2.781, 0.526, 7.126], [2.25, 5.818, 7.423], [7.653, 9.421, 0.419], [0.571, 10.313, 7.0], [3.307, 4.214, 1.136], [7.436, 2.27, 4.011], [6.761, 11.318, 5.136], [8.486, 2.503, 7.066], [5.733, 7.811, 0.445], [4.898, 9.319, 3.157], [5.666, 5.987, 2.329], [1.336, 7.113, 3.764], [7.546, 5.45, 9.59], [4.453, 1.101, 11.372], [8.429, 11.582, 2.546], [7.517, 8.762, 3.179], [3.254, 0.537, 4.252]]}}, "run_times": ["melt and quenches on learned NEPs in LAMMPS, and an anneal on PET-MAD-S 1.6, 6 runs (100 atoms): 4,718 to 4,993 s each on 4 vCPUs (AMD EPYC).", "r²SCAN+rVV10 relaxation in VASP, 6 runs (100 atoms): 425 to 2,288 s each on 16 vCPUs (AMD EPYC, Intel Xeon).", "r²SCAN response to a field in VASP, 4 runs (100 atoms): 1,992 to 3,637 s each on 16 vCPUs (AMD EPYC).", "r²SCAN+rVV10 force constants in VASP, 4 runs (100 atoms): 725 to 1,341 s each on 16 vCPUs (AMD EPYC).", "r²SCAN+rVV10 elastic constants in VASP, 6 runs (100 atoms): 884 to 1,298 s each on 16 vCPUs (AMD EPYC, Intel Xeon).", "HSE06 levels in VASP, 4 runs (100 atoms): 106 to 172 s each on 16 vCPUs (AMD EPYC, Intel Xeon).", "r²SCAN optical spectrum in VASP, 4 runs (100 atoms): 484 to 818 s each on 16 vCPUs (AMD EPYC, Intel Xeon)."]}